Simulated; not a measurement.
{"formula": "NbW5Mo6", "space_group": "Immm", "property": "Bader charges", "method": {"name": "r²SCAN, with Bader's analysis of the density", "program": "our DFT code", "known_error": "In our tests on over 100 crystals, our DFT code's and VASP's mean charges of an element differed by 0.01 e in the median, and by about 0.3 e at most, in perchlorates, where our DFT code's match a calculation with all the electrons."}, "notes": ["Sites are numbered by element in the order of the structure's list, and are given only where an element's atoms differ by 0.05 e or more.", "A Bader charge is not an oxidation state: in a salt it's usually smaller, and in an alloy it also counts how the atoms share the space.", "Our own script averages the atoms' charges, and gives any maximum of the density on a bond between two like atoms of a non-metal or metalloid to those atoms.", "Electrons between the atoms, as in an electride, count as an atom's unless the density has a maximum there.", "The values leave out spin–orbit coupling."], "values": {"mean_charges_e": {"Nb": 0.77, "W": -0.11, "Mo": -0.03}, "charges_of_unlike_sites_e": {"W1": -0.14, "W2": -0.06, "W3": -0.16, "Mo1": -0.08, "Mo2": -0.01}, "mean_basin_volumes_Å3": {"Nb": 13.8, "W": 16.8, "Mo": 15.5}}, "structure": {"cell": {"a": 4.482, "b": 6.335, "c": 13.442}, "sites": [["Nb", "2a", 0, 0, 0], ["W", "2d", 0.5, 0, 0.5], ["W", "4i", 0, 0, 0.3337], ["W", "4j", 0.5, 0, 0.1679], ["Mo", "4h", 0, 0.2481, 0.5], ["Mo", "8l", 0, 0.2509, 0.1677]], "relaxed_in": "r²SCAN", "starting_structure": "a calculated one from the Alexandria database"}, "ground_state": {"method": "r²SCAN", "program": "our DFT code", "energy_above_hull_meV_per_atom": 0, "magnetic_order": "none"}, "run_times": {"this_property": ["Our DFT code, r²SCAN single point with Bader charges (12 atoms, 480 k-points): 24 s on 16 vCPUs (AMD EPYC)."]}}